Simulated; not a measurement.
{"formula": "HgGa2Cl8", "space_group": "C2/m", "property": "electric field gradients and quadrupole couplings", "method": {"name": "r²SCAN+rVV10", "program": "dft", "known_error": "These runs use's own PAW data, which differ from the ground state's."}, "notes": ["The gradients are for atoms at rest. Vzz is the tensor's principal value of largest size. A coupling is the size of eQVzz/h, for the isotope's tabulated quadrupole moment Q (Stone, IAEA, INDC(NDS)-0833, 2021). A site's number counts its element's sites in the structure's order.", "Spin–orbit coupling is left out, which can move the gradients at and beside Hg. In our tests it moved some heavy elements' by next to nothing, and Bi's in Bi₂Se₃ by over half.", "We haven't compared a gradient at Hg with measurement, so the known error doesn't cover it.", "The remaining notes are on the crystal's structure and ground state.", "The crystal lies 9 meV per atom above another structure of this formula, one built by analogy with a form of CdGa₂Cl₈, in space group Pc.", "The gap of a halide in r²SCAN+rVV10 is typically 25 to 35% too narrow, by our tests."], "caution": "Some of these results are doubtful; see the notes after them.", "structure": {"cell": {"a": 12.915, "b": 7.516, "c": 6.121, "beta": 95.22}, "sites": [["Hg", "2a", 0, 0, 0], ["Ga", "4i", 0.1848, 0, 0.6314], ["Cl", "4i", 0.1799, 0, 0.2716], ["Cl", "4i", 0.3442, 0, 0.7576], ["Cl", "8j", 0.0939, 0.2268, 0.7468]], "relaxed_in": "r²SCAN+rVV10", "starting_structure": "a calculated one from the Open Quantum Materials Database"}, "values": {"sites": {"Hg": {"Vzz_1e21_V_per_m2": -8.34, "asymmetry": 0.48, "Vzz_axis": "at 40° to its shortest bond (to Cl)", "isotope": "201Hg", "quadrupole_coupling_size_MHz": 78.1, "highest_NQR_line_MHz": 40.5}, "Ga": {"Vzz_1e21_V_per_m2": -5.07, "asymmetry": 0.57, "isotope": "69Ga", "quadrupole_coupling_size_MHz": 21.0, "highest_NQR_line_MHz": 11.0}, "Cl1": {"Vzz_1e21_V_per_m2": 17.1, "asymmetry": 0.49, "isotope": "35Cl", "quadrupole_coupling_size_MHz": 33.7, "highest_NQR_line_MHz": 17.5}, "Cl2": {"Vzz_1e21_V_per_m2": 20.6, "asymmetry": 0.03, "isotope": "35Cl", "quadrupole_coupling_size_MHz": 40.7, "highest_NQR_line_MHz": 20.4}, "Cl3": {"Vzz_1e21_V_per_m2": -14.7, "asymmetry": 0.82, "isotope": "35Cl", "quadrupole_coupling_size_MHz": 29.0, "highest_NQR_line_MHz": 16.0}}}, "ground_state": {"method": "r²SCAN+rVV10", "program": "dft", "energy_above_hull_meV_per_atom": 9, "magnetic_order": "none"}, "notes_on_the_results": {"notes": ["Where the asymmetry is near 1, Vzz's sign and axis say little.", "The remaining notes are on the crystal's structure and ground state.", "The crystal's relaxation moved far from the starting structure."]}, "run_times": {"this_property": ["r²SCAN+rVV10 single point with electric field gradients (11 atoms, 126 k-points): 39 s on 4 vCPUs (Intel Xeon)."]}}